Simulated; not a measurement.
{"formula": "CrCoPt2", "space_group": "I4/mmm", "property": "magnetic ground state among collinear orders", "method": {"name": "r²SCAN", "program": "dft", "known_error": "On metals of V to Ni other than oxides and halides in our tests, it told rightly whether a magnet has a net moment or is an antiferromagnet in 82 of 96, made strong magnets' net moments 14% too large on average, and gave moments to 13 of 22 that have no magnetic order. Its competing phases and elements may have used any of our builds. Put on one zero, their energies agreed within 0.13 meV per atom in nine of ten, but about one magnetic run in fifty ended in another state."}, "notes": ["The moments are spins alone, and a site's is that within a sphere whose radius is about 0.4 of its atom's shortest bond.", "The values with spin–orbit coupling rest on a further run, with no atom moved and the spins started along c. All the others leave it out.", "r²SCAN puts the magnetic metals Cr, Fe and Co too low in energy beside many of their compounds, so one that has been made can seem unstable, most of all where that element is among its competing phases.", "Plain r²SCAN's moments in the antiferromagnetic metals that we tested were about right where the measured ones are large, but 1 to 2 μB too high where those are about 2 μB or less. Plain r²SCAN also gives moments, small or large, to many metals that have no magnetic order."], "caution": "Some of these results are doubtful; see the notes after them.", "structure": {"cell": {"a": 3.842, "c": 7.513}, "sites": [["Cr", "2a", 0, 0, 0], ["Co", "2b", 0, 0, 0.5], ["Pt", "4d", 0, 0.5, 0.25]], "relaxed_in": "r²SCAN", "starting_structure": "a calculated one from the Alexandria database"}, "values": {"magnetic_order": "antiferromagnetic", "kind_of_order_is_decided_in_this_method": false, "net_moment_μB_per_formula_unit": 0.0, "site_moments_μB": {"Cr": [2.97, -2.97], "Co": [2.07, -2.07]}, "with_spin_orbit": {"sizes_of_spin_moments_μB": {"Cr": 2.95, "Co": 2.06}}, "without_it_on_the_same_k_points": {"sizes_of_spin_moments_μB": {"Cr": 2.97, "Co": 2.07}}, "list_of_orders": [{"order": "the ground state's order (spins opposed in half of the Co–Cr pairs at 2.72 Å, none at 3.73 Å and all of the Cr–Cr pairs at 3.84 Å)", "energy_meV_per_magnetic_atom": -88}, {"order": "spins opposed in half of the Co–Cr pairs at 2.72 Å, half at 3.73 Å and none of the Cr–Cr pairs at 3.84 Å", "energy_meV_per_magnetic_atom": -87}, {"order": "spins opposed in all of the Co–Cr pairs at 2.72 Å, none at 3.73 Å and none of the Cr–Cr pairs at 3.84 Å", "energy_meV_per_magnetic_atom": -59}, {"order": "Co opposed to Cr (spins opposed in all of the Co–Cr pairs at 2.72 Å, all at 3.73 Å and none of the Cr–Cr pairs at 3.84 Å)", "energy_meV_per_magnetic_atom": -53}, {"order": "parallel spins", "energy_meV_per_magnetic_atom": 0}]}, "ground_state": {"method": "r²SCAN", "program": "dft", "energy_above_hull_meV_per_atom": 58}, "notes_on_the_results": {"notes": ["By their coarse meshes of k-points, the list's energies can be several meV off.", "Another structure of this formula, one from the Materials Project in space group P4/mmm, lies 12 meV per atom below the crystal.", "The magnetic order is undecided, since the lowest states are too close to rank with confidence. One of them has a net moment of 2.1 μB per formula unit, and the values are for another. Spins are opposed in half of the Co–Cr pairs at 2.72 Å and in none at 3.76 Å. The spins form alternating (110) layers, 2.7 Å apart.", "This is the lowest state found from 12 collinear starts. The list's distances and energies, per Cr or Co atom, are from rougher runs with fewer k-points, on the structure relaxed from parallel spins. With the two compared states relaxed and with the full k-points, this state lies 90 meV per Cr or Co atom below parallel spins. The list leaves out further states, from −56 up.", "In its magnetic order, a distortion strains the crystal by up to 0.2%, which is averaged out in the structure that is given."]}}